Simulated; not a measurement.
{"formula": "Cs2NiF6", "space_group": "Fm-3m", "property": "spin–orbit splittings at the band edges", "method": {"name": "r²SCAN with spin–orbit coupling", "program": "dft", "known_error": "In our tests on 11 semiconductors with no atom heavier than tellurium, r²SCAN's split-off energies were typically 5% under the measured ones (in Carrier and Wei, arXiv:cond-mat/0403409), while its gaps are usually too narrow, and its spin splittings have had only one test against measurement (Sakano et al., arXiv:1205.3005)."}, "notes": ["The bands, and so the gap, were made self-consistent with spin–orbit coupling, with no atom moved.", "The crystal has an inversion, which with time reversal keeps every level twofold, so no band's spins are split.", "The remaining notes are on the crystal's structure and ground state.", "In a compound of low-spin Fe, Co or Ni without moments, the gap in r²SCAN+U can be too wide as well as too narrow."], "values": {"r²SCAN_gap_without_the_coupling_eV": 2.51, "r²SCAN_gap_with_the_coupling_eV": 2.5, "valence_top_at": "Γ", "conduction_bottom_at": "X", "valence_split_off_energy_eV": 0.021, "valence_spin_splitting_meV": 0, "valence_spin_splitting_coefficient_α_eV_Å": 0, "conduction_spin_splitting_meV": 0, "conduction_spin_splitting_coefficient_α_eV_Å": 0}, "structure": {"cell": {"a": 8.896}, "sites": [["Cs", "8c", 0.25, 0.25, 0.25], ["Ni", "4a", 0, 0, 0], ["F", "24e", 0.2003, 0, 0]], "relaxed_in": "r²SCAN+U (U = 2.4 eV on Ni)", "starting_structure": "a calculated one from the Materials Project"}, "ground_state": {"method": "r²SCAN+U", "program": "dft", "energy_above_hull_meV_per_atom": 0, "magnetic_order": "none"}, "notes_on_the_results": {"notes": ["Without the coupling, the valence edge at Γ is a threefold level. With it, the edge there is fourfold, counting spins, and a twofold level lies 21 meV lower, which is the split-off energy.", "Without the coupling, the conduction edge isn't a threefold level that lies clear of the other bands, so it gets no split-off energy."]}, "run_times": {"this_property": ["r²SCAN single point, 2 runs (9 atoms): 7 s (4×4×4 k-mesh) and 8 s (6×6×6 k-mesh) on 4 vCPUs (AMD EPYC).", "r²SCAN single point with band energies, 3 runs (9 atoms, 4×4×4 k-mesh): from 6 s (bands at 32 k-points) to 9 s (bands at 12 k-points) on 4 vCPUs (AMD EPYC), summing to 22 s.", "r²SCAN+SOC single point with band energies (9 atoms, 4×4×4 k-mesh, with a search for the band edges over many further k-points): 7 s on 16 vCPUs (AMD EPYC).", "Together these used 4.3 vCPU-minutes."]}}